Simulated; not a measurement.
{"formula": "Zr2Ir3Ge", "space_group": "R-3m", "property": "Bader charges", "method": {"name": "r²SCAN, with Bader's analysis of the density", "program": "our DFT code", "known_error": "In our tests on over 100 crystals, our DFT code's and VASP's mean charges of an element differed by 0.01 e in the median, and by about 0.3 e at most, in perchlorates, where our DFT code's match a calculation with all the electrons."}, "notes": ["A Bader charge is not an oxidation state: in a salt it's usually smaller, and in an alloy it also counts how the atoms share the space.", "Our own script averages the atoms' charges, and gives any maximum of the density on a bond between two like atoms of a non-metal or metalloid to those atoms.", "Electrons between the atoms, as in an electride, count as an atom's unless the density has a maximum there.", "The values leave out spin–orbit coupling."], "values": {"mean_charges_e": {"Zr": 1.68, "Ir": -1.21, "Ge": 0.25}, "mean_basin_volumes_Å3": {"Zr": 13.5, "Ir": 19.8, "Ge": 13.1}}, "structure": {"cell": {"a": 5.372, "c": 11.939}, "sites": [["Zr", "6c", 0, 0, 0.3739], ["Ir", "9d", 0.5, 0, 0.5], ["Ge", "3a", 0, 0, 0]], "relaxed_in": "r²SCAN", "starting_structure": "a calculated one from the Alexandria database"}, "ground_state": {"method": "r²SCAN", "program": "our DFT code", "energy_above_hull_meV_per_atom": 92, "magnetic_order": "none"}, "run_times": {"this_property": ["Our DFT code, r²SCAN single point with Bader charges (6 atoms, 10×10×10 k-mesh): 24 s on 4 vCPUs (Intel Xeon)."]}}